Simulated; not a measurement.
{"formula": "Hf4ZnC2N", "space_group": "R-3m", "property": "plasma frequency and Fermi velocity", "method": {"name": "r²SCAN", "program": "The DFT code and BoltzTraP2 26.3.1", "known_error": "In our tests on 28 metals, its plasma frequencies missed the measured ones by 13% in the median and were mostly too high, most of all in the magnets Fe and FeSn, at 1.7 and 2.6 times the measured."}, "notes": ["BoltzTraP2 interpolated the bands from 515 irreducible k-points. The sums over the Fermi surface are at 300 K, without spin–orbit coupling. The plasma frequency is Drude's, unscreened. All electrons are taken to have one mean free path λ, which isn't calculated. Correlations that make electrons heavier are left out."], "structure": {"cell": {"a": 3.25, "c": 36.529}, "sites": [["Hf", "6c", 0, 0, 0.1295], ["Hf", "6c", 0, 0, 0.3923], ["Zn", "3a", 0, 0, 0], ["C", "6c", 0, 0, 0.2392], ["N", "3b", 0, 0, 0.5]], "relaxed_in": "r²SCAN", "starting_structure": "a calculated one, made by putting other elements into a structure from the Materials Project or the Crystallography Open Database and relaxing it with the learned potential PET-OMat"}, "values": {"plasma_frequency_eV": 3.11, "rms_fermi_velocity_1e5_m_per_s": 4.91, "resistivity_times_mean_free_path_1e-16_ohm_m2": 26.1, "lowest_plasma_frequency_eV": 2.49, "highest_plasma_frequency_eV": 3.37, "resistivity_times_mean_free_path_along_best_axis_1e-16_ohm_m2": 22.4, "resistivity_times_mean_free_path_along_worst_axis_1e-16_ohm_m2": 39.5}, "ground_state": {"method": "r²SCAN", "program": "dft", "energy_above_hull_meV_per_atom": 31, "magnetic_order": "none"}, "notes_on_the_results": {"notes": ["The plasma frequency is 3.37 eV in the ab plane and 2.49 along c, with a root mean square of 3.11. On their own k-mesh, these sums have 0.21 states per eV and atom at the Fermi level.", "The resistivity times λ is 22.4 × 10⁻¹⁶ Ω m² in the ab plane and 39.5 along c, with a harmonic mean of 26.1."]}, "run_times": {"this_property": ["r²SCAN single point with band energies, 2 runs (8 atoms, 432 k-points): 14 s (bands at 72 k-points) and 30 s (bands at 198 k-points) on 4 vCPUs (AMD EPYC).", "r²SCAN single point with band energies, 3 runs (8 atoms, 432 k-points): from 11 s to 13 s (both of those: bands at 320 k-points) on 16 vCPUs (AMD EPYC), summing to 35 s.", "BoltzTraP2, band interpolation and Boltzmann transport, 3 runs (8 atoms, 4 bands): from 4 s (198 irreducible k-points) to 5 s (515 irreducible k-points) on 4 vCPUs (AMD EPYC), summing to 14 s.", "Together these used 13 vCPU-minutes."]}}